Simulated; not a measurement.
{"formula": "Sc4RhIr3", "space_group": "I4/mmm", "property": "Bader charges", "method": {"name": "r²SCAN, with Bader's analysis of the density", "program": "our DFT code", "known_error": "In our tests on over 100 crystals, our DFT code's and VASP's mean charges of an element differed by 0.01 e in the median, and by about 0.3 e at most, in perchlorates, where our DFT code's match a calculation with all the electrons."}, "notes": ["Sites are numbered by element in the order of the structure's list, and are given only where an element's atoms differ by 0.05 e or more.", "A Bader charge is not an oxidation state: in a salt it's usually smaller, and in an alloy it also counts how the atoms share the space.", "Our own script averages the atoms' charges, and gives any maximum of the density on a bond between two like atoms of a non-metal or metalloid to those atoms.", "Electrons between the atoms, as in an electride, count as an atom's unless the density has a maximum there.", "The values leave out spin–orbit coupling."], "structure": {"cell": {"a": 4.54, "c": 12.854}, "sites": [["Sc", "8g", 0, 0.5, 0.1246], ["Rh", "2a", 0, 0, 0], ["Ir", "2b", 0, 0, 0.5], ["Ir", "4e", 0, 0, 0.2498]], "relaxed_in": "r²SCAN", "starting_structure": "a calculated one from the Alexandria database"}, "values": {"mean_charges_e": {"Sc": 1.62, "Rh": -1.28, "Ir": -1.73}, "charges_of_unlike_sites_e": {"Ir1": -1.84, "Ir2": -1.68}, "mean_basin_volumes_Å3": {"Sc": 9.6, "Rh": 21.4, "Ir": 24.3}}, "ground_state": {"method": "r²SCAN", "program": "our DFT code", "energy_above_hull_meV_per_atom": 2, "magnetic_order": "none"}, "run_times": {"this_property": ["Our DFT code, r²SCAN single point with Bader charges (8 atoms, 800 k-points): 20 s on 4 vCPUs (AMD EPYC)."]}}